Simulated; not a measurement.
{"formula": "Li5AgS3", "space_group": "C2/c", "property": "effective masses", "method": {"name": "r²SCAN without spin–orbit coupling or phonons, as the bare bands' conductivity masses, averaged over each edge's carriers at 300 K", "program": "The DFT code and BoltzTraP2 26.3.1", "known_error": "In our tests against HSE06 with spin–orbit coupling, r²SCAN's mean masses were 8% off for the electrons of 12 semiconductors and 13% off for the holes of nine, which were mostly too light."}, "notes": ["A carrier's mass is the harmonic mean over directions.", "The distance to the next band is the least at one k-point, among the states within 0.1 eV of the edge.", "The remaining notes are on the crystal's structure and ground state.", "r²SCAN puts Cu's and Ag's filled d levels too high, so such a compound's gap is typically 0.6 to 1.1 eV too narrow, and can close."], "values": {"electron_mass_mₑ": 0.37, "electron_masses_by_direction_mₑ": {"at 8° from c": 0.31, "across that direction": 0.4}, "electron_density_of_states_mass_mₑ": 0.35, "effective_density_of_conduction_states_at_300_K_per_cm3": 5.3e+18, "conduction_bottom_at": "Γ", "distance_to_the_next_conduction_band_eV": 0.38, "hole_mass_mₑ": 0.92, "hole_masses_by_direction_mₑ": {"along c": 0.4, "along b": 1.4, "normal to the bc plane": 13}, "hole_density_of_states_mass_mₑ": 1.7, "effective_density_of_valence_states_at_300_K_per_cm3": 5.5e+19, "valence_top_at": "Γ", "distance_to_the_next_valence_band_eV": 0.06}, "structure": {"cell": {"a": 12.987, "b": 5.799, "c": 8.169, "beta": 108.37}, "sites": [["Li", "4e", 0, 0.2374, 0.25], ["Li", "8f", 0.1644, 0.257, 0.5855], ["Li", "8f", 0.1663, 0.2453, 0.0801], ["Ag", "4e", 0, 0.7244, 0.25], ["S", "4a", 0, 0, 0], ["S", "8f", 0.1737, 0.4849, 0.3365]], "relaxed_in": "r²SCAN", "starting_structure": "a calculated one from the Alexandria database"}, "ground_state": {"method": "r²SCAN", "program": "dft", "energy_above_hull_meV_per_atom": 17, "magnetic_order": "none"}, "run_times": {"this_property": ["r²SCAN single point with band energies, 6 runs (18 atoms, 36 k-points): from 8 s (bands at 64 k-points) to 19 s (bands at 320 k-points) on 16 vCPUs, summing to 72 s.", "BoltzTraP2, band interpolation and Boltzmann transport (18 atoms, 5 bands, 639 irreducible k-points): 26 s on 4 vCPUs (AMD EPYC).", "Together these used 21 vCPU-minutes."]}}